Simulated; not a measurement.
{"formula": "BaAg2Sn2", "space_group": "I4/mmm", "property": "dilute substitutional solute", "of": {"solute": "Sc"}, "method": {"name": "r²SCAN supercell, relaxed in a fixed cell and corrected for its strain", "program": "dft", "known_error": "In pure non-magnetic metals, plain r²SCAN missed 22 measured heats of solution by 0.13 eV on average and up to 0.5, 32 changes of volume by 0.6 Å³ and up to 3.8, with transition metals' the worst, and 18 bindings with a vacancy by 0.07 eV and up to 0.2, and all three heats at saturation were 0.3 to 0.7 eV too high; no compound was checked."}, "notes": ["One atom of Sc took the place of one of Ag or Ba or Sn in a supercell of 50 atoms that repeats every 10.8 Å, and the atoms were relaxed in the fixed cell. Each of three unlike sites was calculated.", "The values leave out spin–orbit coupling."], "caution": "Some of these results are doubtful; see the notes after them.", "structure": {"cell": {"a": 4.85, "c": 11.504}, "sites": [["Ba", "2a", 0, 0, 0], ["Ag", "4d", 0, 0.5, 0.25], ["Sn", "4e", 0, 0, 0.3746]], "relaxed_in": "r²SCAN", "starting_structure": "a measured one from the Crystallography Open Database"}, "values": {"replaces": "Ag", "heat_of_solution_from_its_element_eV": -0.54, "chemical_potential_of_the_replaced_atom_for_that_heat_from_its_element_eV": -0.04, "heat_of_solution_at_saturation_eV": 0.62, "change_of_volume_Å3_per_solute_atom": 8.9}, "ground_state": {"method": "r²SCAN", "program": "dft", "energy_above_hull_meV_per_atom": 0, "magnetic_order": "none"}, "notes_on_the_results": {"notes": ["Its heat of solution on Ag is −0.54 eV, counted from hcp Sc (space group P6_3/mmc, ferromagnetic in r²SCAN, unlike the real metal; the moments lower that metal by about 40 meV per Sc atom), so dissolving it gives off heat. That is for the growth of the host that favours the solute most, with a chemical potential, counted from the element at 0 K, of −0.04 eV for Ag, in equilibrium with solid BaSn₂ from the Materials Project. The heat would be 0.09 eV on Ba and 0.80 eV on Sn, in the growth that favours each. So those differences needn't be site preferences. The Sc prefers the site of Ag to that of Ba by 0.77 eV where the host is grown poorest in Ag, the site of Ag to that of Ba by 0.59 eV where it is poorest in Ba, and the site of Ag to that of Ba by 1.16 eV where it is poorest in Sn. At saturation the heat on Ag is 0.62 eV, with chemical potentials, counted from the elements at 0 K, of −1.13 eV for Sc and 0.00 eV for Ag, in equilibrium with elemental Ag, solid ScAgSn from the Materials Project and solid Ba₂AgSn₃ (structure by analogy). That heat depends on how stable solid Ba₂AgSn₃ really is, for which only a predicted structure was used. The higher the heat at saturation, the less dissolves.", "With the Sc on Ag, relaxing moves the nearest atoms: 4 Sn by 0.09 Å outwards on average. The Sc ends 0.02 Å off the site, and as nearest neighbours has 4 Sn at 2.91 Å and 4 Ag at 3.31 to 3.35 Å. By the cell's stress and the host's bulk modulus, each atom of Sc would swell the crystal by 8.9 Å³, or 33% of a mean atom's volume. The Sc has next to no moment.", "On Ba the Sc would change the volume by −11.7 Å³, ends 1.14 Å off the site, and has 4 Ag at 3.08 to 3.11 Å and 5 Sn at 3.14 to 3.37 Å. On Sn it would change the volume by +1.6 Å³, ends 0.68 Å off the site, and has 4 Ag at 2.78 to 2.83 Å and 1 Sn at 2.94 Å.", "No site between the atoms was calculated. Each cell was relaxed again after the Sc had been pushed 0.3 Å off its place, so that no symmetry could hold it. That lowered the cell's energy by 0.08 eV for the lone Sc on Ba, and the results above are for that form. A lower form may still have been missed. Zero-point motion and the entropy of vibrations are left out.", "The remaining notes are on the crystal's structure and ground state.", "Learned potentials relaxed some other structures of this formula and put them higher, and DFT didn't calculate them, so one may still be lower."]}, "run_times": {"this_property": ["Choice of a supercell: 2 s on 16 vCPUs (AMD EPYC).", "r²SCAN single point, 12 runs: from 26 s (5 atoms, 1,200 k-points) to 5.0 min (50 atoms, 120 k-points) on 16 vCPUs (AMD EPYC), summing to 26 min.", "r²SCAN relaxation in a fixed cell, 10 runs (50 atoms, 12 k-points): from 42 s (5 steps) to 2.6 min (10 steps) on 16 vCPUs (AMD EPYC), summing to 13 min.", "Together these used 10 vCPU-hours.", "Its runs, timed or not, include those on the perfect crystal, but not any shared ones behind its elements' energies and its competing phases."]}}